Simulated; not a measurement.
{"formula": "K2Pr2IrO7", "space_group": "R-3c", "property": "orbital make-up of the electronic states", "method": {"name": "r²SCAN, with Löwdin's projections of the states", "program": "our DFT code", "known_error": "In our tests on 61 crystals, our DFT code and VASP agreed within 0.05 eV on a centre and 1 point on a share nine times in ten, but another choice of orbitals often changes a share by 10 to 60% of itself, and typically moves a centre by 0.1 eV, or by 0.3 for an early metal's d and 0.7 for a metal's p."}, "notes": ["Our DFT code projects the states on free atoms' orbitals, made orthogonal by Löwdin's method, and our own script averages over energy, so counts and shares are approximate.", "A shell's centre is the mean energy of the middle 80% of its filled states, over all its element's atoms, and its marks are the means around their 10% and 90% points. Its count includes its share of the bonds, so a formally empty shell has one too.", "What a shell has below the lowest energy that is counted, as in the 2s bands of N, O and F, is left out, so its count can be short.", "Energies are from the valence-band top, and states are counted down to −12 eV, or −17 for K 3p. A shell may have gaps between its marks, so its centre is a mean and needn't be a level. Weight in a distant band can pull a mark far out, and the centre too.", "The shares of the highest filled and the lowest empty state are means over any states that are degenerate with them. Those within 0.3 eV can differ, since a flatter band nearby can outweigh that state.", "The rest of the states lies in shells that aren't named, such as most elements' outer s, or in no orbital, as between the atoms. Most metals' empty p shells aren't projected on, so their neighbours' counts and shares take in part of that weight.", "The d shell of Pr is wide enough to take in part of the neighbours' states, so its weight in the filled states can be too high.", "These states are calculated without spin–orbit coupling, which would split Ir 5d.", "The remaining notes are on the crystal's structure and ground state.", "Pr is calculated as trivalent, with its 4f electrons held in the core, so their moment and levels are left out. Its PAW file is pslibrary's, regenerated with an added f projector that was set by agreement with VASP.", "Pr's filled 4f level can really lie above the anions' bands, and narrow the gap greatly.", "With spin–orbit coupling a gap in r²SCAN is usually too narrow, so it needn't be nearer the real one than the gap without.", "The ground state's values with spin–orbit coupling are our DFT code's without it, plus the changes that VASP finds in r²SCAN, since our DFT code can't add it with our PAW files that hold 4f electrons in the core.", "The magnetic orders were compared without spin–orbit coupling, which is strong on Ir, and can change which is lowest.", "r²SCAN can choose the wrong magnetic order, or give one to a crystal that really has none."], "caution": "The crystal's structure or ground state is in some doubt; see the notes after the results.", "values": {"filled_shells": {"K 3p": {"electrons_per_atom": 6.0, "centre_eV": -12.18, "lower_mark_eV": -12.5, "upper_mark_eV": -11.9}, "Pr 5d": {"electrons_per_atom": 1.2, "centre_eV": -2.27, "lower_mark_eV": -5.2, "upper_mark_eV": -0.6}, "Ir 5d": {"electrons_per_atom": 6.0, "centre_eV": -4.9, "lower_mark_eV": -6.2, "upper_mark_eV": -0.2}, "O 2p": {"electrons_per_atom": 4.9, "centre_eV": -2.16, "lower_mark_eV": -5.3, "upper_mark_eV": -0.5}}, "shares_within_0.3_eV_of_the_valence_band_top_percent": {"O 2p": 63, "Ir 5d": 30, "Pr 5d": 3, "the rest": 3}, "shares_within_0.3_eV_of_the_conduction_band_bottom_percent": {"Ir 5d": 49, "O 2p": 43, "Pr 5d": 5, "the rest": 3}, "shares_of_the_highest_filled_state_percent": {"O 2p": 67, "Ir 5d": 28, "Pr 5d": 2, "the rest": 3}, "shares_of_the_lowest_empty_state_percent": {"Ir 5d": 51, "O 2p": 39, "Pr 5d": 6, "the rest": 4}}, "structure": {"cell": {"a": 5.691, "c": 38.412}, "sites": [["K", "12c", 0, 0, 0.0869], ["Pr", "12c", 0, 0, 0.191], ["Ir", "6b", 0, 0, 0], ["O", "6a", 0, 0, 0.25], ["O", "36f", 0.0142, 0.4357, 0.1939]], "relaxed_in": "r²SCAN", "starting_structure": "a guess, made by putting other elements into another crystal's structure, and relaxing or resizing it with learned potentials"}, "ground_state": {"method": "r²SCAN", "program": "our DFT code", "energy_above_hull_meV_per_atom": 0, "magnetic_order_without_4f_moments": "antiferromagnetic"}, "notes_on_the_results": {"notes": ["The highest energy at which K 3p holds most of the states is −11.91 eV, and the next band begins 5.50 eV above that.", "The remaining notes are on the crystal's structure and ground state.", "The ground state's band edges weren't searched for again with spin–orbit coupling, so its gap with that may be too wide.", "Without a U, the gap in r²SCAN of a compound with moments on an open d shell can be several times too narrow."]}, "run_times": {"this_property": ["Our DFT code, r²SCAN single point with density of states (48 atoms, 45 k-points, 300-point k-mesh for the density of states, spin-polarised): 3.6 min on 16 vCPUs (AMD EPYC)."]}}